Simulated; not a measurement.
{"formula": "Rb3Pb2PuS6", "space_group": "C2/m", "property": "electric field gradients and quadrupole couplings", "method": {"name": "r²SCAN+rVV10", "program": "dft", "known_error": "In our tests on 74 crystals, none a known magnet or with a U, 83 quadrupole couplings lay typically 10% from the measured ones, but small ones can be far off, and in four salts with nearly degenerate d orbitals Fe's Mössbauer splittings were mostly 1.6 to 3 times too large."}, "notes": ["The gradients are for atoms at rest. Vzz is the tensor's principal value of largest size. A coupling is the size of eQVzz/h, for the isotope's tabulated quadrupole moment Q (Stone, IAEA, INDC(NDS)-0833, 2021). A site's number counts its element's sites in the structure's order.", "Spin–orbit coupling is left out, which can move the gradients at and beside Pb and Pu. In our tests it moved some heavy elements' by next to nothing, and Bi's in Bi₂Se₃ by over half.", "We haven't compared a gradient at Pb with measurement, so the known error doesn't cover it.", "The gradients are those of the magnetic state, whose order, uneven filling of the orbitals or slight distortion can give a site a gradient or an asymmetry that the structure's symmetry forbids. Where it makes a site's atoms differ, the largest is given. An NQR line leaves out the hyperfine field of that order, which would split it.", "The remaining notes are on the crystal's structure and ground state.", "A partly filled 5f shell has several states in r²SCAN, and a calculation can end in one that is up to 0.1 eV per atom above the lowest, with another gap and another ranking of the magnetic orders.", "r²SCAN puts the filled 5f levels of plutonium too high and the empty ones too low, so the real gap may be much wider than r²SCAN's.", "r²SCAN+rVV10 can choose the wrong magnetic order, or give one to a crystal that really has none."], "caution": "Some of these results are doubtful; see the notes after them.", "values": {"sites": {"Rb1": {"Vzz_1e21_V_per_m2": -6.71, "asymmetry": 0.2, "Vzz_axis": "at 36° to its shortest bond (to S)", "isotope": "87Rb", "quadrupole_coupling_size_MHz": 21.7, "highest_NQR_line_MHz": 10.9}, "Rb2": {"Vzz_1e21_V_per_m2": -5.28, "asymmetry": 0.08, "Vzz_axis": "at 33° to its shortest bond (to S)", "isotope": "87Rb", "quadrupole_coupling_size_MHz": 17.0, "highest_NQR_line_MHz": 8.53}, "Pb": {"Vzz_1e21_V_per_m2": -0.95, "asymmetry": 0.05}, "Pu": {"Vzz_1e21_V_per_m2": null}, "S1": {"Vzz_1e21_V_per_m2": 2.48, "asymmetry": 0.88, "isotope": "33S", "quadrupole_coupling_size_MHz": 4.17, "highest_NQR_line_MHz": 2.34}, "S2": {"Vzz_1e21_V_per_m2": -2.42, "asymmetry": 0.84, "isotope": "33S", "quadrupole_coupling_size_MHz": 4.06, "highest_NQR_line_MHz": 2.26}}}, "structure": {"cell": {"a": 7.318, "b": 12.615, "c": 7.852, "beta": 107.9}, "sites": [["Rb", "2a", 0, 0, 0], ["Rb", "4g", 0, 0.3222, 0], ["Pb", "4h", 0, 0.1654, 0.5], ["Pu", "2d", 0, 0.5, 0.5], ["S", "4i", 0.268, 0, 0.7015], ["S", "8j", 0.2161, 0.349, 0.6968]], "relaxed_in": "r²SCAN+rVV10", "starting_structure": "a calculated one from the Alexandria database"}, "ground_state": {"method": "r²SCAN+rVV10", "program": "dft", "energy_above_hull_meV_per_atom": 3, "magnetic_order": "antiferromagnetic"}, "notes_on_the_results": {"notes": ["In 10²¹ V/m², Vzz comes out as +9.57 (asymmetry 0.12) at Pu. That isn't given as a value, since the f shell may be partly filled, and this calculation can't be relied on for which of its orbitals are filled.", "Where the asymmetry is near 1, Vzz's sign and axis say little.", "The remaining notes are on the crystal's structure and ground state.", "The ground state's moments on plutonium are the spins alone, without the orbital moments that spin–orbit coupling brings. The real moments on plutonium, and their order, may be quite different, or they may vanish."]}, "run_times": {"this_property": ["r²SCAN+rVV10 single point with electric field gradients (24 atoms, 90 k-points, spin-polarised): 3.8 min on 16 vCPUs (Intel Xeon)."]}}